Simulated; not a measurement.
{"formula": "PbLu2F8", "space_group": "C2/m", "property": "band gap", "method": {"name": "HSE06, without phonons or spin–orbit coupling, but for the values that name the coupling", "program": "dft", "known_error": "In our tests on ten halides of Tl or Pb, HSE06 without spin–orbit coupling missed the measured gap by 0.3 eV on average, either way."}, "notes": ["The change that spin–orbit coupling makes to the gap is from HSE06 made self-consistent with it.", "In our tests on five halides of Tl or Pb, HSE06's gap with the coupling was 0.4 to 1.0 eV narrower than the measured one.", "Coordinates of k are in the reciprocal axes of the conventional cell."], "values": {"band_gap_eV": 7.38, "gap_type": "indirect", "valence_top_at": "zone-boundary point k = (0, 1, 0)", "conduction_bottom_at": "zone-boundary point k = (0, 0, 0.5)", "least_direct_gap_eV": 7.47, "least_direct_gap_at": "zone-boundary point k = (0, 0, 0.5)", "band_gap_with_spin_orbit_eV": 6.69, "least_direct_gap_with_spin_orbit_eV": 6.77}, "structure": {"cell": {"a": 6.822, "b": 10.165, "c": 4.18, "beta": 100.9}, "sites": [["Pb", "2a", 0, 0, 0], ["Lu", "4h", 0, 0.3223, 0.5], ["F", "4g", 0, 0.254, 0], ["F", "4i", 0.3866, 0, 0.2148], ["F", "8j", 0.1894, 0.138, 0.5708]], "relaxed_in": "r²SCAN", "starting_structure": "a calculated one, made by putting other elements into a structure from the Materials Project or the Crystallography Open Database and relaxing it with the learned potential PET-OMat"}, "ground_state": {"method": "r²SCAN", "program": "dft", "energy_above_hull_meV_per_atom": 12, "band_gap_eV": 6.14, "band_gap_with_spin_orbit_eV": 5.0, "magnetic_order": "none"}, "run_times": {"this_property": ["HSE06 single point with band energies, 2 runs (11 atoms): 9 s (24 k-points, bands at 2 k-points) and 11 s (36 k-points, bands at 6 k-points) on 16 vCPUs.", "HSE06+SOC single point with band energies (11 atoms, 24 k-points, bands at 2 k-points): 47 s on 16 vCPUs (AMD EPYC).", "Together these used 18 vCPU-minutes."]}}